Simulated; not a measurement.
{"formula": "(C10H10N2)(C4O4)", "space_group": "P-1", "property": "band gap", "method": {"name": "HSE06, without phonons or spin–orbit coupling, but for the values that name the coupling", "program": "dft", "known_error": ""}, "notes": ["Coordinates of k are in the reciprocal axes of the conventional cell."], "structure": {"cell": {"a": 3.7, "b": 8.577, "c": 9.749, "alpha": 113.36, "beta": 98.19, "gamma": 99.13}, "sites": [["C", "2i", 0.0225, 0.4294, 0.459], ["C", "2i", 0.0815, 0.2585, 0.3626], ["C", "2i", 0.3089, 0.7506, 0.2924], ["C", "2i", 0.3407, 0.8653, 0.1119], ["C", "2i", 0.3955, 0.5996, 0.1969], ["C", "2i", 0.428, 0.7178, 0.0117], ["C", "2i", 0.4566, 0.5806, 0.0532], ["H", "2i", 0.201, 0.9938, 0.3221], ["H", "2i", 0.2482, 0.7721, 0.4031], ["H", "2i", 0.3064, 0.9757, 0.0879], ["H", "2i", 0.4028, 0.4975, 0.2354], ["H", "2i", 0.47, 0.7125, 0.9026], ["O", "2i", 0.0697, 0.1504, 0.4218], ["O", "2i", 0.1389, 0.2323, 0.2333], ["N", "2i", 0.2845, 0.8785, 0.2483]], "relaxed_in": "r²SCAN+rVV10", "starting_structure": "a measured one from the Crystallography Open Database"}, "values": {"band_gap_eV": 3.27, "gap_type": "direct", "valence_top_at": "zone-boundary point k = (0, 0.5, −0.5)", "conduction_bottom_at": "zone-boundary point k = (0, 0.5, −0.5)", "least_direct_gap_eV": 3.27, "band_gap_with_spin_orbit_eV": 3.27}, "ground_state": {"method": "r²SCAN+rVV10", "program": "dft", "energy_above_hull_meV_per_atom": 284, "band_gap_eV": 2.13, "magnetic_order": "none"}, "notes_on_the_results": {"notes": ["The conduction bands are as low at Γ, to within 0.01 eV.", "Spin–orbit coupling doesn't change the gap in r²SCAN on this structure, and so is taken not to change HSE06's.", "The remaining notes are on the crystal's structure and ground state.", "Its volume ends 6% smaller than in the measured structure from which it began. The calculation leaves out thermal and zero-point expansion."]}, "run_times": {"this_property": ["HSE06 single point with band energies (30 atoms, 48 k-points, bands at 6 k-points): 29 s on 16 vCPUs (AMD EPYC).", "r²SCAN single point, 2 runs (30 atoms): 7 s (48 k-points) and 11 s (160 k-points) on 16 vCPUs (AMD EPYC).", "r²SCAN single point with band energies, 3 runs (30 atoms, 48 k-points): from 6 s (bands at 30 k-points) to 9 s (bands at 157 k-points) on 16 vCPUs (AMD EPYC), summing to 23 s.", "r²SCAN+SOC single point with band energies (30 atoms, 48 k-points, with a search for the band edges over many further k-points): 14 s on 16 vCPUs (AMD EPYC).", "Together these used 22 vCPU-minutes.", "Of these, the runs added for a study of the band edges with spin–orbit coupling (methods run: r²SCAN, r²SCAN+SOC) used 15 vCPU-minutes.", "A calculation may also rest on runs that weren't added for it."]}}